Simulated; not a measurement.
{"property": "capture of carriers at a defect's level", "host": "bixbyite In₂O₃", "formula": "In2O3", "space_group": "Ia-3", "defect": "P on a site of O", "symbol": "P_O", "level": "(+2/+1)", "series": ["Capture at the levels of P_O in bixbyite In₂O₃", "Capture at the (+2/+1) level of P_O in bixbyite In₂O₃, alone and with a neighbouring defect", "Capture at the (+2/+1) level of defects on a site of O in bixbyite In₂O₃", "Capture at the (+2/+1) level of P on an anion's site, in several hosts"], "method": "Every value is calculated by DFT, and not measured, in our plane-wave PAW DFT code. Each is under its method's name: the screened hybrid HSE06; DD-r²SCAN, which is r²SCAN with a share of 1/ε∞ = 0.232 of unscreened exact exchange; the middle-range hybrid HISS; or plain r²SCAN, whose gap is too narrow. The cell has 160 sites, on r²SCAN's lattice, with one mean-value k-point and smooth cutoffs centred on 510 eV (HSE06 and HISS) and 540 eV (DD-r²SCAN and r²SCAN). Each charge's start came from a search of many sites, shapes and spins in r²SCAN and HSE06. HSE06 relaxed those starts. To find two states that a downhill path joins, one charge's structure is then given the other charge and relaxed. Each method relaxed both states at those spins, and followed each along the line through the minima, with closed shells kept unpolarised. Lower electronic states were searched for at both minima's structures, and not at the other points. The points take a looser SCF tolerance than the default, which moved a test's energy by under 0.2 meV. Where the carrier leaves its orbital on the defect, the difference of the two curves is extended as a straight line. Levels have Kumagai and Oba's correction (Phys. Rev. B 89, 195205), and count from that method's own band edges. The ions beyond the cell are added, as a second vibration that a point charge displaces, to the relaxation energies, Huang–Rhys factors, light, barriers and cross-sections. Cross-sections follow Alkauskas, Yan and Van de Walle (Phys. Rev. B 90, 075202), on each method's anharmonic curves. All take HSE06's electron–phonon coupling with the bands within 26 meV of the edge, uncorrected for the cell's charge, and a point charge's Sommerfeld factor at HSE06's harmonic mean mass. That analysis is by our own code. There is no spin–orbit coupling, dispersion term, vibrational entropy or narrowing of the gap by vibrations.", "lab_check": {"result": "This kind missed most of the marks that were set before it was compared with measurements. Only its levels passed. The figures are HSE06's, mostly for Si, Ge and GaN, and no gate oxide or silicon nitride was checked.", "levels": "Passed in HSE06 and DD-r²SCAN, and missed in the other two. 55 of 57 were found, and missed by 0.13 eV on average (10% of the gap), and by up to 0.67. DD-r²SCAN's missed by 0.13, HISS's by 0.18 and r²SCAN's by 0.28. Differences within a host missed by 0.14 eV, which is 90% of their mean size, though those over 0.2 eV had the right sign in 93% of pairs. The only three in oxides (Ga₂O₃ and ZnO) were all about 0.4 eV too shallow (34 to 71% of their depth). HSE06's gaps of GaN and AlN are 8% too narrow, and the other hybrids' 5 to 16% too wide. Oxides' gaps may be further off.", "relaxation_energies": "Missed. 20 were too large by 0.17 eV on average (53% of the measured mean), as an offset and not a factor, and the other hybrids' were larger still. In GaN about 0.07 eV of that comes from how the measured ones are defined. Changes within a host were good to 28%, and those over 0.1 eV had the right sign in 96% of pairs. Ten phonon energies were 37% too low, largely as they leave out the ions beyond the cell.", "light": "Missed. All 16 energies were too low, by 0.45 eV on average (17%; DD-r²SCAN's missed by 12% and HISS's by 11%) and by up to 1.3 in ZnO, though changes over 0.2 eV within a host all had the right sign. Ten widths in GaN were within 11% on average, but their order was unreliable.", "cross_sections": "Missed badly. 30 of 44 got a value. The 16 that release under three times their relaxation energy were off by a median factor of 10, and by up to 10⁵. The other 14 were off by a median factor of about 6,000, and by up to 10¹⁰ or more, nearly all too low, as were all 7 at attractive centres.", "barriers": "Missed. The cross-sections' own had a value for only 11, which missed by 0.02 eV on average, or as much as their size. Of the 16 classical barriers on the curves, 8 were under 0.1 eV, and the rest were 0.12 to 2.3 eV. So a high barrier or a small cross-section here doesn't show that the real capture is slow."}, "known_error": "A random sample, of 69 levels of 25 defects, was repeated in HSE06 in a cell about twice as large, at one k-point. In gaps over 2 eV the levels moved by 0.3% of the gap on average, the relaxation energies by 1.5% of their mean and the barriers by 5% of theirs. In narrower gaps those were 1.3%, 7% and 27%, the last mostly in a few cases. Cross-sections typically moved under twofold, but at worst by over 10⁵ (in Ge). By the later, fuller set of those repeats, about one in nine distances between the minima, and one in seven Huang–Rhys factors, moved by 10% or more. Searching 26 crossings in all coordinates changed their barriers by about 20% of their mean, and lowered 5 by over 0.1 eV. In a small cell, VASP's HSE06 repeated 172 sums of the two relaxation energies to 0.3% of their mean in the wider gaps, and to 0.5% in the narrower. In one more it ended in another electronic state, and was 55% higher. A barrier that rests on an extended curve is rough. Searching 47 defects again, with three times the random moves, found a state that was over 0.1 eV lower at 5 of their 154 stable charges (3%), all in oxides.", "definitions": "Q is the mass-weighted distance along the straight line from the higher charge's minimum (x = 0) to the lower's (x = 1). A charge's relaxation energy is its energy at the other's structure above its own minimum. Its phonon energy is from the cell's curvature along Q about that minimum, and its Huang–Rhys factor counts the phonons in its relaxation. A barrier on the curves is the least classical energy at which the two states meet, with the carrier at its band's edge. Tunnelling or a crossing off the line can make a real activation energy far lower, and a repulsive centre's field adds to it. Marcus's is (released − λ)²/4λ, for the mean relaxation energy λ, where the two are within twofold. A capture is inverted if it releases more than the final charge's relaxation energy. Light's energies are vertical ones, between the level and that band's edge. They're given where they lie in the gap and both charges keep the carrier on the defect, and don't show that it glows. A width is at half height, for a Gaussian. It takes one vibration along the line for all those in the cell, and so is narrower than they would give wherever soft and stiff ones both take part. A cross-section is for direct capture by many phonons alone, into one final structure, and is the coefficient over √(3kT/m), with the density-of-states mass. It leaves out capture through excited or hydrogen-like states, other vibrations, Auger capture and light, so a real one can be far larger. The carrier is taken to be in its band, though many oxides trap holes by themselves. A host's atom between the sites, with an empty site beside it, has sometimes just swung aside by about 1 Å, with its bonds whole. A small v is a vacancy.", "notes_with_values_in_HSE06_unless_they_name_another_method": ["In this host HSE06 traps a hole with no defect, about 0.12 eV from its band's edge. So a defect binds one only by as much as its level is deeper than that."], "band_gap_eV": {"HSE06": 2.6, "DD-r²SCAN": 3.52, "HISS": 3.55, "r²SCAN": 1.67}, "level_above_valence_band_eV": {"HSE06": 1.54, "DD-r²SCAN": 2.05, "HISS": 2.03, "r²SCAN": 0.91}, "distance_between_the_minima_u½Å": {"HSE06": 2.56, "DD-r²SCAN": 2.63, "HISS": 2.72, "r²SCAN": 2.44}, "longest_move_of_an_atom_Å": {"HSE06": 0.12, "DD-r²SCAN": 0.13, "HISS": 0.14, "r²SCAN": 0.1}, "part_of_each_relaxation_energy_from_ions_beyond_the_cell_eV": 0.22, "states": [{"charge": 2, "net_spin_μB": 1, "structure_in_HSE06": "One P lies between the sites, with 1 O at 1.61 Å and 3 In at 2.37 to 2.74 Å. A 4-fold site of O is empty, 1.06 Å from the P. Of the host's other atoms, these have drawn apart: In–O from 2.14 to 2.80 Å.", "relaxation_energy_eV": {"HSE06": 0.8, "DD-r²SCAN": 0.85, "HISS": 0.92, "r²SCAN": 0.69}, "phonon_energy_meV": {"HSE06": 27, "DD-r²SCAN": 28, "HISS": 28, "r²SCAN": 26}, "Huang_Rhys_factor": {"HSE06": 24.0, "DD-r²SCAN": 26.0, "HISS": 28.0, "r²SCAN": 21.0}}, {"charge": 1, "net_spin_μB": 0, "structure_in_HSE06": "One P lies 0.98 Å from a 4-fold site of O, with 1 O at 1.68 Å and 3 In at 2.34 to 2.54 Å.", "relaxation_energy_eV": {"HSE06": 0.86, "DD-r²SCAN": 0.91, "HISS": 0.98, "r²SCAN": 0.75}, "phonon_energy_meV": {"HSE06": 29, "DD-r²SCAN": 30, "HISS": 30, "r²SCAN": 28}, "Huang_Rhys_factor": {"HSE06": 25.0, "DD-r²SCAN": 26.0, "HISS": 28.0, "r²SCAN": 22.0}}], "electron_capture": {"reaction": "P_O(+2) + e⁻ → P_O(+1)", "centre": "attractive", "energy_released_eV": {"HSE06": 1.07, "DD-r²SCAN": 1.47, "HISS": 1.52, "r²SCAN": 0.76}, "barrier_on_the_curves_eV": {"HSE06": 0.01, "DD-r²SCAN": 0.08, "HISS": 0.07, "r²SCAN": 0.0}, "Marcus's_barrier_eV": {"HSE06": 0.02, "DD-r²SCAN": 0.1, "HISS": 0.09, "r²SCAN": 0.0}, "emitted_light_eV": {"HSE06": 0.21, "DD-r²SCAN": 0.55, "HISS": 0.54}, "its_width_at_0_K_eV": {"DD-r²SCAN": 0.44}, "absorbed_light_that_frees_the_carrier_eV": {"HSE06": 1.86, "DD-r²SCAN": 2.32, "HISS": 2.44, "r²SCAN": 1.45}, "doubts_on_the_cross_section": "An attractive centre often captures much faster through its hydrogen-like states.", "direct_multiphonon_cross_section_at_300_K_cm²": {"HSE06": 6.3e-15, "DD-r²SCAN": 9.9e-16, "HISS": 1.3e-15, "r²SCAN": 7.8e-15}, "its_range_among_the_hybrids_in_decades": 0.8, "in_HSE06": {"coupling_eV_per_u½Å": 0.0078, "coupling_taken_at": "P_O(+1)", "Sommerfeld_factor_at_300_K": 14.0, "coefficient_at_300_K_cm³_per_s": 1.6e-07, "cross_section_cm²": {"150 K": 1.2e-14, "450 K": 4.2e-15}, "its_activation_energy_near_300_K_eV": -0.03}}, "hole_capture": {"reaction": "P_O(+1) + h⁺ → P_O(+2)", "centre": "repulsive", "energy_released_eV": {"HSE06": 1.54, "DD-r²SCAN": 2.05, "HISS": 2.03, "r²SCAN": 0.91}, "barrier_rests_on_an_extended_curve_in": "DD-r²SCAN and HISS", "barrier_on_the_curves_eV": {"HSE06": 0.22, "DD-r²SCAN": 0.55, "HISS": 0.44, "r²SCAN": 0.02}, "Marcus's_barrier_eV": {"HSE06": 0.15, "DD-r²SCAN": 0.39, "HISS": 0.31, "r²SCAN": 0.01}, "emitted_light_eV": {"HSE06": 0.74, "DD-r²SCAN": 1.2, "HISS": 1.11, "r²SCAN": 0.22}, "its_width_at_0_K_eV": {"HSE06": 0.41, "DD-r²SCAN": 0.42, "HISS": 0.43}, "absorbed_light_that_frees_the_carrier_eV": {"HSE06": 2.39, "DD-r²SCAN": 2.97, "HISS": 3.01, "r²SCAN": 1.66}, "doubts_on_the_cross_section": "A point charge overstates the repulsion of so heavy or weakly screened a carrier.", "direct_multiphonon_cross_section_at_300_K_cm²": {"HSE06": 9.9e-24, "DD-r²SCAN": "under 1e-24", "HISS": "under 1e-24", "r²SCAN": 9.2e-22}, "in_HSE06": {"coupling_eV_per_u½Å": 0.0031, "coupling_taken_at": "P_O(+2)", "Sommerfeld_factor_at_300_K": 3.1e-06, "coefficient_at_300_K_cm³_per_s": 5.1e-17, "cross_section_cm²": {"150 K": "under 1e-24", "450 K": 1.6e-22}, "its_activation_energy_near_300_K_eV": 0.18}}, "agreement_between_methods": {"the_level_lies": {"in the gap's upper half": "HSE06, DD-r²SCAN, HISS and r²SCAN"}, "the_lower_barrier_on_the_curves_is": {"the electron's": "HSE06, DD-r²SCAN and HISS", "neither, within 0.05 eV or both too high": "r²SCAN"}, "the_electron's_capture_is": {"inverted": "HSE06, DD-r²SCAN, HISS and r²SCAN"}, "the_hole's_capture_is": {"inverted": "HSE06, DD-r²SCAN, HISS and r²SCAN"}, "range_of_λ_among_the_hybrids_as_percent_of_its_mean": 14}, "atoms_in_HSE06": {"orbital_that_takes_the_carrier": "By Löwdin's projections at x = 0.5 and one k-point, which can make like atoms differ, it has 51% on P1 (mostly p), 9% on O1 (mostly p) and 6% on In4 (mostly p), and 1% on the half of the atoms that is furthest from the defect.", "bonds_and_near_distances_that_change_most_Å_from_+2_to_+1": ["In4–P1 2.740 → 2.537", "In1–P1 2.639 → 2.524", "In4–O2 2.200 → 2.278", "In5–O5 2.188 → 2.115", "In4–O4 2.229 → 2.300", "O1–P1 1.607 → 1.677"], "columns": "atom | place at x = 0, in Å from the defect's middle | move to x = 1, in Å | moments at x = 0 and 1, in μB | Bader charges likewise", "nearest_atoms": ["P1 | -0.39 0.09 -0.35 | 0.04 0.03 0.11 | 0.52 0.00 | 0.42 0.03", "O1 | -1.57 0.26 -1.43 | -0.01 0.04 0.06 | 0.11 0.00 | -1.47 -1.46", "In1 | 1.88 1.40 -0.66 | -0.07 -0.07 -0.05 | 0.04 0.00 | 1.86 1.80", "In2 | -0.69 -2.25 -0.56 | 0.03 0.07 -0.02 | 0.03 0.00 | 1.71 1.69", "In3 | 1.91 -1.39 1.65 | -0.01 0.01 -0.01 | 0.01 0.00 | 1.93 1.92", "In4 | -0.47 1.44 2.04 | -0.03 -0.06 -0.08 | 0.07 0.00 | 1.89 1.82", "O2 | 0.79 -0.14 2.91 | 0.03 -0.04 0.07 | 0.02 0.00 | -1.29 -1.30", "O3 | 3.02 0.26 0.79 | 0.01 -0.01 0.00 | 0.01 0.00 | -1.30 -1.30", "O4 | 0.83 2.71 0.74 | 0.00 0.06 -0.04 | 0.01 0.00 | -1.30 -1.31", "O5 | -1.96 2.31 0.79 | -0.05 0.09 0.03 | 0.04 0.00 | -1.30 -1.31", "In5 | -3.29 3.85 1.60 | -0.02 0.02 0.01 | 0.00 0.00 | 1.97 1.97"]}, "curves_in_HSE06": {"columns": "x | Q in u½Å | the cell's energy in eV above its own minimum, of P_O(+2) | of P_O(+1). Brackets mark a point that the curve leaves out, as one charge's electrons are changing their state there or before it, and a dash one that wasn't obtained.", "points": ["-2.13 | -5.47 | 2.581 | –", "-1.56 | -4.00 | 1.397 | (3.087)", "-1.02 | -2.61 | 0.599 | (2.217)", "-0.49 | -1.26 | 0.140 | 1.351", "0.00 | 0.00 | 0.000 | 0.635", "0.25 | 0.64 | 0.036 | 0.363", "0.50 | 1.28 | 0.144 | 0.164", "0.75 | 1.92 | 0.324 | 0.042", "1.00 | 2.56 | 0.575 | 0.000", "1.46 | 3.74 | 1.211 | 0.147", "1.93 | 4.94 | (2.012) | 0.611", "2.39 | 6.12 | – | 1.413", "2.86 | 7.32 | – | 2.617"]}, "repeats": {"HSE06_in_80_sites_at_one_k_point": {"level_above_valence_band_eV": 1.53, "distance_u½Å": 2.65, "relaxation_energies_eV": [0.81, 0.89], "barriers_eV": {"electron": 0.01, "hole": 0.18}, "sum_of_that_cell's_own_two_relaxation_energies_at_those_structures_eV": {"HSE06 in our DFT code": 1.149, "HSE06 in VASP 6.6.1, at 600 eV": 1.147, "the RPA on HSE06's orbitals, in our DFT code, for which one k-point is rough, above all in a narrow gap": 1.161}}, "HSE06_in_320_sites_at_one_k_point": {"level_above_valence_band_eV": 1.56, "distance_u½Å": 2.69, "relaxation_energies_eV": [0.8, 0.85], "barriers_eV": {"electron": 0.01, "hole": 0.22}, "cross_sections_at_300_K_cm²": {"electron": 7.5e-15, "hole": 3.9e-24}}, "electron's_barrier_in_HSE06_by_a_search_in_all_coordinates_eV": "0.01, by extrapolation", "hole's_barrier_in_HSE06_by_a_search_in_all_coordinates_eV": "0.20, by extrapolation"}, "host_crystal": {"primitive_cell_Å": ["5.0785 5.0785 5.0785", "5.0785 -5.0785 -5.0785", "-5.0785 5.0785 -5.0785"], "supercell_matrix": [[-1, 1, 0], [-1, -1, -2], [-1, -2, -1]], "nearest_image_Å": 14.4, "means_over_directions_in_r²SCAN": {"optical_permittivity": 4.31, "static_permittivity": 10.5, "mean_longitudinal_optical_phonon_meV": 70}, "masses_of_one_band_and_valley_in_HSE06": {"electron": {"density_of_states": 0.22, "harmonic_mean": 0.22}, "hole": {"density_of_states": 5.0, "harmonic_mean": 4.4}}}, "notes_on_the_results": {"notes_with_values_in_HSE06_unless_they_name_another_method": ["In P_O(+2), P has left its site.", "P_O(+2) is never the lowest charge (a negative U), by at least 0.68 eV: +3 and +1 are equal at 2.22 eV from the valence band's edge."]}, "run_times": ["HSE06 relaxation and search for lower electronic states in our DFT code, 3 runs (160 atoms): 20 to 33 s each on one H200.", "HSE06 in our DFT code: both charges' relaxations, the points of both curves, and the searches for lower electronic states, 3 runs (80 to 320 atoms): 86 to 698 s each on one H200.", "HSE06 relaxation of the perfect supercell, and band edges in the primitive cell, in our DFT code, 2 runs (80 to 160 atoms): 11 to 18 s each on one H200.", "HSE06 electron–phonon couplings with the band edges in our DFT code, 2 runs (160 to 320 atoms): 229 to 1,038 s each on one H200.", "DD-r²SCAN in our DFT code: both charges' relaxations, the points of both curves, and the searches for lower electronic states (160 atoms): 270 s on one H200.", "DD-r²SCAN relaxation of the perfect supercell, and band edges in the primitive cell, in our DFT code (160 atoms): 17 s on one H100.", "HISS in our DFT code: both charges' relaxations, the points of both curves, and the searches for lower electronic states (160 atoms): 250 s on one H200.", "HISS relaxation of the perfect supercell, and band edges in the primitive cell, in our DFT code (160 atoms): 38 s on one H200.", "r²SCAN in our DFT code: both charges' relaxations, the points of both curves, and the searches for lower electronic states (160 atoms): 991 s on 32 vCPUs (Intel Xeon).", "r²SCAN relaxation of the perfect supercell, and band edges in the primitive cell, in our DFT code (160 atoms): 28 s on 32 vCPUs (AMD EPYC).", "HSE06 relaxation of the perfect supercell, and band edges in the primitive cell, in our DFT code (320 atoms): 21 s on one H100.", "HSE06 search for the two states' crossing in all coordinates, in our DFT code, 2 runs (160 atoms): 274 to 340 s each on one H200.", "two points in the RPA on HSE06's orbitals in our DFT code, in the small cell, 2 runs (80 atoms): 178 to 278 s each on one H200."]}